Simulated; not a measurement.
{"formula": "LaFeAl11", "space_group": "C2/m", "property": "relaxed structure and formation energy", "method": {"name": "r²SCAN", "program": "dft", "known_error": "On magnetic metals in our tests, it missed measured formation enthalpies by 0.08 eV per atom and volumes by 2% on average. Its competing phases and elements may have used one too. Put on one zero, their energies agreed within 0.13 meV per atom in nine of ten, but about one magnetic run in fifty ended in another state."}, "notes": ["A learned potential took the relaxation's first steps, and DFT finished it. No distortion of lower symmetry was looked for, except any that an order of spins or orbitals brings, so the crystal may be unstable against one.", "The hull is built from a list of measured and predicted phases of these elements, in the same method. Most of those were relaxed by a learned potential and then loosely by DFT, which in a few left the potential's cell as it was.", "In our tests the cohesive energies of 22 transition metals missed by 0.4 eV per atom on average, and a compound carries its elements' errors in proportion.", "The states at the Fermi level are averaged over about 0.1 eV.", "A label such as Al1 counts that element's sites, in the structure's order.", "The formation energy is relative to double hcp La, ferromagnetic bcc Fe and fcc Al.", "Our list of phases has no other structure of this formula, so none was compared.", "r²SCAN puts the magnetic metals Cr, Fe and Co too low in energy beside many of their compounds, so one that has been made can seem unstable, most of all where that element is among its competing phases. In our tests, the formation energies of CoSb, Co₂P, Zr₂Co, HfCo₂, FeGe, FeSi and Cr₃Si lay about 0.1 to 0.2 eV per atom above measured ones, but those of Pt's alloys with Cr or Fe (CrPt₃, FePt, FePt₃ and Fe₃Pt) lay about as far below.", "r²SCAN can give a metal moments that are too large, or that the real one lacks, and can choose the wrong order."], "values": {"formation_energy_eV_per_atom": -0.192, "energy_above_hull_meV_per_atom": 31, "cohesive_energy_eV_per_atom": 3.89, "band_gap_eV": 0.0, "states_at_fermi_level_per_eV_per_atom": 0.4, "unenhanced_sommerfeld_coefficient_mJ_per_K2_per_mol_of_atoms": 0.93, "density_g_per_cm3": 3.71, "volume_Å3_per_atom": 16.94, "magnetic_order": "antiferromagnetic", "kind_of_order_is_decided_in_this_method": true, "net_moment_μB_per_formula_unit": 0.0, "dimensions_of_bonding": 3, "is_polar": false, "nearest_neighbours_Å": {"Fe–Al": 2.57, "Al–Al": 2.59, "La–Al": 3.28}, "neighbours": {"La": "18 Al at 3.28 to 3.58 Å and 2 Fe at 3.63 Å", "Fe": "10 Al (4 at 2.57, 2 at 2.59 and 4 at 2.70 Å) and 2 La at 3.63 Å [icosahedron]", "Al1": "2 Fe at 2.59 Å, 8 Al (4 at 2.64 and 4 at 2.73 Å) and 2 La at 3.58 Å [icosahedron]", "Al2": "10 Al at 2.59 to 2.96 Å and 2 La at 3.42 Å [icosahedron]", "Al3": "1 Fe at 2.57 Å, 9 Al at 2.64 to 3.15 Å and 2 La at 3.32 and 3.34 Å [distorted icosahedron]", "Al4": "12 Al at 2.68 to 3.24 Å, 1 Fe at 2.70 Å and 1 La at 3.28 Å"}, "lowest_mixture_of_other_formulas": [{"formula": "LaFe2Al8", "space_group": "Pbam", "share_of_atoms": 0.423, "formation_energy_eV_per_atom": -0.352, "structure_is_from": "the Materials Project"}, {"formula": "Al", "share_of_atoms": 0.397}, {"formula": "La3Al11", "space_group": "Immm", "share_of_atoms": 0.179, "formation_energy_eV_per_atom": -0.414, "structure_is_from": "the Materials Project"}], "energy_above_that_mixture_meV_per_atom": 31}, "structure": {"cell": {"a": 5.175, "b": 12.661, "c": 7.156, "beta": 110.07}, "sites": [["La", "2a", 0, 0, 0], ["Fe", "2d", 0, 0.5, 0.5], ["Al", "2c", 0, 0, 0.5], ["Al", "4e", 0.25, 0.25, 0], ["Al", "8j", 0.1089, 0.3905, 0.2345], ["Al", "8j", 0.1909, 0.1737, 0.3615]], "relaxed_in": "r²SCAN", "before_relaxation": {"source": "a calculated one from the Alexandria database", "space_group": "C2/m", "cell": {"a": 5.179, "b": 12.632, "c": 7.222, "beta": 109.38}, "sites": [["La", "2a", 0, 0, 0], ["Fe", "2d", 0, 0.5, 0.5], ["Al", "2c", 0, 0, 0.5], ["Al", "4e", 0.25, 0.25, 0], ["Al", "8j", 0.1101, 0.3912, 0.2366], ["Al", "8j", 0.195, 0.1719, 0.3637]]}}, "notes_on_the_results": {"notes": ["The relaxed crystal is itself among the listed phases, one from Alexandria."]}, "run_times": {"relaxation_and_ground_state": ["The learned potential PET-OMat, first guess at the structure, which DFT may not use (13 atoms): 14 s on 4 vCPUs (AMD EPYC).", "r²SCAN single point (13 atoms, 48 k-points, spin-polarised): 14 s on 4 vCPUs (AMD EPYC).", "r²SCAN single point, 16 runs: from 6 s (13 atoms, 240 k-points, light settings) to 26 s (26 atoms, 216 k-points, spin-polarised) on 16 vCPUs (AMD EPYC), summing to 3.8 min.", "r²SCAN relaxation, 4 runs (spin-polarised): from 16 s (26 atoms, 80 k-points, 5 steps) to 52 s (26 atoms, 216 k-points, 4 steps) on 16 vCPUs, summing to 2.1 min.", "r²SCAN single point with band energies (26 atoms, 216 k-points, bands at 156 k-points, spin-polarised): 76 s on 16 vCPUs (AMD EPYC).", "Together these used 1.9 vCPU-hours."]}}